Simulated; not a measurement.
{"material": "amorphous Hf₀.₆Ca₀.₄O₁.₃₇N₀.₁₅ on 4H-SiC", "family": "amorphous insulators on GaN and silicon carbide", "design": {"channel": "4H-SiC", "host": "Hf", "guest": "Ca", "share": 0.4, "nitrogen": 0.1}, "what": "one periodic stack of amorphous Hf₀.₆Ca₀.₄O₁.₃₇N₀.₁₅ and 4H-SiC(0001), with two interfaces", "formula": "Ca16Hf24C120H24N8O64Si120", "method": "Quenched from the melt with the learned potential PET-MAD, and partly relaxed in r²SCAN with the channel's inner planes held. The barriers use this stack's line-up, HSE06 edges for the channel, and dielectric-dependent PBE0 edges for the vibrating glass. The channel is two mirrored halves, whose backs are capped with hydrogen and face each other across a gap.", "check_against_measurements": {"summary": "Barriers for holes were compared with 18 photoemission values from three groups, mostly of simple oxides on GaN. A change of insulator within one group's values was 0.63 eV off, against 1.03 eV for predicting no change, but among the metal oxides alone it was hardly better than predicting no change. Barriers for electrons failed the same check (1.6 eV off, no better than no change), and oxynitrides, the interface's own dipole and the other properties are unchecked.", "properties": {"barrier for holes": {"bar": "missed, with an error in a change of 0.63 eV, where 0.5 was allowed and predicting no change gives 1.03", "least_change_taken_as_resolved": "0.65 eV"}}, "failed": {"barrier for electrons": "an error in a change of 1.63 eV, against a bar of 0.50 and 1.60 for predicting no change"}}, "known_limit": "Against 12 measured cases on GaN and SiC, ten of this method's conduction edges were within about 0.8 eV, as often high as low. MgO's was about 3 eV too low, and that of an oxide of Al and Ti 1.5 eV too high. So a change in the barrier for electrons between insulators was no better than predicting none.", "caveats": ["By our own rule, a cell is partly crystallised if its cations' strongest Bragg peak is over half a perfect crystal's. Glassy ones have 0.15 to 0.4 of it, and some lie between.", "The hybrid's gaps of these glasses can miss those of real films by about 2 eV either way. Silica's is 9.9 eV against a measured 8.9 (Afanas'ev and Stesmans, 2000), and MgO's barriers on GaN are 2.3 eV for holes and 0.1 for electrons, against a measured 1.2 and 2.8 (Supardan and colleagues, 2019)."], "against_photoemission": "This very pair wasn't compared. In the check's HfO₂ on 4H-SiC, the insulator's conduction edge over the channel's valence edge is 0.23 eV above one group's measured value, and the barrier for holes is 0.57 eV above one group's measured value. Nitrogen moves the valence edge, and this design may miss by another amount.", "quench_ps": 13.8, "partly_crystallised": false, "strongest_bragg_peak_of_the_cations": 0.196, "barriers_ev": {"electrons": 0.348, "holes": 1.75}, "r2scan_gap_at_one_k_point_ev": 2.108, "largest_force_left_ev_angstrom": 0.062, "structure_from_learned_potential": {"lattice_angstrom": [[9.228, 5.328, 0.0], [-9.228, 5.328, 0.0], [0.0, 0.0, 44.916]], "sites_fractional": [["Si", 0.0008, 0.5084, 0.6088], ["Si", 0.1697, 0.8378, 0.6118], ["Si", 0.9936, 0.9964, 0.6116], ["Si", 0.1569, 0.3349, 0.612], ["Si", 0.3294, 0.6676, 0.6123], ["Si", 0.3294, 0.1696, 0.6109], ["Si", 0.4981, 0.4985, 0.6123], ["Si", 0.6643, 0.8342, 0.6108], ["Si", 0.5006, 0.9993, 0.611], ["Si", 0.6608, 0.3273, 0.6083], ["Si", 0.8269, 0.6606, 0.612], ["Si", 0.8285, 0.1676, 0.6072], ["C", 0.168, 0.6717, 0.5961], ["C", 0.3341, 0.0032, 0.5973], ["C", 0.1602, 0.1675, 0.5976], ["C", 0.3298, 0.4992, 0.5987], ["C", 0.4966, 0.8315, 0.5969], ["C", 0.4963, 0.3341, 0.596], ["C", 0.6636, 0.6661, 0.5973], ["C", 0.8306, 0.9997, 0.596], ["C", 0.6615, 0.1631, 0.5945], ["C", 0.8297, 0.4984, 0.5961], ["C", 0.9975, 0.8304, 0.5982], ["C", 0.9966, 0.3376, 0.5958], ["Si", 0.1674, 0.6681, 0.5542], ["Si", 0.3335, 0.0004, 0.5547], ["Si", 0.1653, 0.1669, 0.5549], ["Si", 0.3329, 0.4998, 0.5552], ["Si", 0.4992, 0.8327, 0.5546], ["Si", 0.4989, 0.3337, 0.5542], ["Si", 0.666, 0.6663, 0.5548], ["Si", 0.8329, 0.9994, 0.554], ["Si", 0.6652, 0.1656, 0.5532], ["Si", 0.8329, 0.5002, 0.554], ["Si", 0.9995, 0.8326, 0.5551], ["Si", 1.0, 0.3343, 0.5538], ["C", 0.1667, 0.5, 0.5402], ["C", 0.3333, 0.8333, 0.5402], ["C", 0.1667, 1.0, 0.5402], ["C", 0.3333, 0.3333, 0.5402], ["C", 0.5, 0.6667, 0.5402], ["C", 0.5, 0.1667, 0.5402], ["C", 0.6667, 0.5, 0.5402], ["C", 0.8333, 0.8333, 0.5402], ["C", 0.6667, 1.0, 0.5402], ["C", 0.8333, 0.3333, 0.5402], ["C", 0.0, 0.6667, 0.5402], ["C", 0.0, 0.1667, 0.5402], ["Si", 0.1667, 0.5, 0.498], ["Si", 0.3333, 0.8333, 0.498], ["Si", 0.1667, 1.0, 0.498], ["Si", 0.3333, 0.3333, 0.498], ["Si", 0.5, 0.6667, 0.498], ["Si", 0.5, 0.1667, 0.498], ["Si", 0.6667, 0.5, 0.498], ["Si", 0.8333, 0.8333, 0.498], ["Si", 0.6667, 1.0, 0.498], ["Si", 0.8333, 0.3333, 0.498], ["Si", 0.0, 0.6667, 0.498], ["Si", 0.0, 0.1667, 0.498], ["C", 0.1667, 0.6667, 0.484], ["C", 0.3333, 0.0, 0.484], ["C", 0.1667, 0.1667, 0.484], ["C", 0.3333, 0.5, 0.484], ["C", 0.5, 0.8333, 0.484], ["C", 0.5, 0.3333, 0.484], ["C", 0.6667, 0.6667, 0.484], ["C", 0.8333, 0.0, 0.484], ["C", 0.6667, 0.1667, 0.484], ["C", 0.8333, 0.5, 0.484], ["C", 0.0, 0.8333, 0.484], ["C", 0.0, 0.3333, 0.484], ["Si", 0.1667, 0.6667, 0.4419], ["Si", 0.3333, 0.0, 0.4419], ["Si", 0.1667, 0.1667, 0.4419], ["Si", 0.3333, 0.5, 0.4419], ["Si", 0.5, 0.8333, 0.4419], ["Si", 0.5, 0.3333, 0.4419], ["Si", 0.6667, 0.6667, 0.4419], ["Si", 0.8333, 0.0, 0.4419], ["Si", 0.6667, 0.1667, 0.4419], ["Si", 0.8333, 0.5, 0.4419], ["Si", 0.0, 0.8333, 0.4419], ["Si", 0.0, 0.3333, 0.4419], ["C", 1.0, 0.5, 0.4281], ["C", 0.1667, 0.8333, 0.4281], ["C", 0.0, 0.0, 0.4281], ["C", 0.1667, 0.3333, 0.4281], ["C", 0.3333, 0.6667, 0.4281], ["C", 0.3333, 0.1667, 0.4281], ["C", 0.5, 0.5, 0.4281], ["C", 0.6667, 0.8333, 0.4281], ["C", 0.5, 1.0, 0.4281], ["C", 0.6667, 0.3333, 0.4281], ["C", 0.8333, 0.6667, 0.4281], ["C", 0.8333, 0.1667, 0.4281], ["Si", 1.0, 0.5, 0.3859], ["Si", 0.1667, 0.8333, 0.3859], ["Si", 0.0, 0.0, 0.3859], ["Si", 0.1667, 0.3333, 0.3859], ["Si", 0.3333, 0.6667, 0.3859], ["Si", 0.3333, 0.1667, 0.3859], ["Si", 0.5, 0.5, 0.3859], ["Si", 0.6667, 0.8333, 0.3859], ["Si", 0.5, 1.0, 0.3859], ["Si", 0.6667, 0.3333, 0.3859], ["Si", 0.8333, 0.6667, 0.3859], ["Si", 0.8333, 0.1667, 0.3859], ["C", 0.1667, 0.6667, 0.3719], ["C", 0.3333, 0.0, 0.3719], ["C", 0.1667, 0.1667, 0.3719], ["C", 0.3333, 0.5, 0.3719], ["C", 0.5, 0.8333, 0.3719], ["C", 0.5, 0.3333, 0.3719], ["C", 0.6667, 0.6667, 0.3719], ["C", 0.8333, 0.0, 0.3719], ["C", 0.6667, 0.1667, 0.3719], ["C", 0.8333, 0.5, 0.3719], ["C", 0.0, 0.8333, 0.3719], ["C", 0.0, 0.3333, 0.3719], ["H", 0.1667, 0.6667, 0.348], ["H", 0.3333, 0.0, 0.348], ["H", 0.1667, 0.1667, 0.348], ["H", 0.3333, 0.5, 0.348], ["H", 0.5, 0.8333, 0.348], ["H", 0.5, 0.3333, 0.348], ["H", 0.6667, 0.6667, 0.348], ["H", 0.8333, 0.0, 0.348], ["H", 0.6667, 0.1667, 0.348], ["H", 0.8333, 0.5, 0.348], ["H", 0.0, 0.8333, 0.348], ["H", 0.0, 0.3333, 0.348], ["Si", 0.9965, 0.5019, 0.0005], ["Si", 0.1675, 0.8367, 0.9996], ["Si", 0.0024, 0.0032, 0.9995], ["Si", 0.1684, 0.345, 0.0008], ["Si", 0.3334, 0.6713, 0.0007], ["Si", 0.3354, 0.1687, 0.0007], ["Si", 0.4985, 0.5024, 0.0009], ["Si", 0.6647, 0.8353, 0.9994], ["Si", 0.5003, 0.001, 0.9981], ["Si", 0.6664, 0.3359, 0.9996], ["Si", 0.8323, 0.6708, 0.9999], ["Si", 0.842, 0.1711, 0.9994], ["C", 0.1648, 0.6689, 0.0136], ["C", 0.3354, 0.002, 0.0137], ["C", 0.1681, 0.1721, 0.0129], ["C", 0.3349, 0.5058, 0.0148], ["C", 0.5009, 0.8377, 0.0138], ["C", 0.5004, 0.3351, 0.0142], ["C", 0.6662, 0.67, 0.0136], ["C", 0.8343, 0.0005, 0.0132], ["C", 0.669, 0.1681, 0.0119], ["C", 0.831, 0.503, 0.014], ["C", 0.0007, 0.8364, 0.0133], ["C", 0.0005, 0.3382, 0.0149], ["Si", 0.1661, 0.6669, 0.0559], ["Si", 0.334, 0.0002, 0.056], ["Si", 0.1668, 0.1677, 0.0558], ["Si", 0.3335, 0.5011, 0.0565], ["Si", 0.5003, 0.8346, 0.0559], ["Si", 0.5002, 0.3334, 0.0562], ["Si", 0.6666, 0.6674, 0.056], ["Si", 0.8333, 0.9998, 0.0558], ["Si", 0.667, 0.1667, 0.0552], ["Si", 0.8328, 0.5005, 0.0561], ["Si", 0.0001, 0.834, 0.0559], ["Si", 0.9999, 0.3341, 0.0564], ["C", 0.1667, 0.5, 0.07], ["C", 0.3333, 0.8333, 0.07], ["C", 0.1667, 1.0, 0.07], ["C", 0.3333, 0.3333, 0.07], ["C", 0.5, 0.6667, 0.07], ["C", 0.5, 0.1667, 0.07], ["C", 0.6667, 0.5, 0.07], ["C", 0.8333, 0.8333, 0.07], ["C", 0.6667, 1.0, 0.07], ["C", 0.8333, 0.3333, 0.07], ["C", 0.0, 0.6667, 0.07], ["C", 0.0, 0.1667, 0.07], ["Si", 0.1667, 0.5, 0.1121], ["Si", 0.3333, 0.8333, 0.1121], ["Si", 0.1667, 1.0, 0.1121], ["Si", 0.3333, 0.3333, 0.1121], ["Si", 0.5, 0.6667, 0.1121], ["Si", 0.5, 0.1667, 0.1121], ["Si", 0.6667, 0.5, 0.1121], ["Si", 0.8333, 0.8333, 0.1121], ["Si", 0.6667, 1.0, 0.1121], ["Si", 0.8333, 0.3333, 0.1121], ["Si", 0.0, 0.6667, 0.1121], ["Si", 0.0, 0.1667, 0.1121], ["C", 0.1667, 0.6667, 0.1262], ["C", 0.3333, 0.0, 0.1262], ["C", 0.1667, 0.1667, 0.1262], ["C", 0.3333, 0.5, 0.1262], ["C", 0.5, 0.8333, 0.1262], ["C", 0.5, 0.3333, 0.1262], ["C", 0.6667, 0.6667, 0.1262], ["C", 0.8333, 0.0, 0.1262], ["C", 0.6667, 0.1667, 0.1262], ["C", 0.8333, 0.5, 0.1262], ["C", 0.0, 0.8333, 0.1262], ["C", 0.0, 0.3333, 0.1262], ["Si", 0.1667, 0.6667, 0.1682], ["Si", 0.3333, 0.0, 0.1682], ["Si", 0.1667, 0.1667, 0.1682], ["Si", 0.3333, 0.5, 0.1682], ["Si", 0.5, 0.8333, 0.1682], ["Si", 0.5, 0.3333, 0.1682], ["Si", 0.6667, 0.6667, 0.1682], ["Si", 0.8333, 0.0, 0.1682], ["Si", 0.6667, 0.1667, 0.1682], ["Si", 0.8333, 0.5, 0.1682], ["Si", 0.0, 0.8333, 0.1682], ["Si", 0.0, 0.3333, 0.1682], ["C", 1.0, 0.5, 0.1821], ["C", 0.1667, 0.8333, 0.1821], ["C", 0.0, 0.0, 0.1821], ["C", 0.1667, 0.3333, 0.1821], ["C", 0.3333, 0.6667, 0.1821], ["C", 0.3333, 0.1667, 0.1821], ["C", 0.5, 0.5, 0.1821], ["C", 0.6667, 0.8333, 0.1821], ["C", 0.5, 1.0, 0.1821], ["C", 0.6667, 0.3333, 0.1821], ["C", 0.8333, 0.6667, 0.1821], ["C", 0.8333, 0.1667, 0.1821], ["Si", 1.0, 0.5, 0.2242], ["Si", 0.1667, 0.8333, 0.2242], ["Si", 0.0, 0.0, 0.2242], ["Si", 0.1667, 0.3333, 0.2242], ["Si", 0.3333, 0.6667, 0.2242], ["Si", 0.3333, 0.1667, 0.2242], ["Si", 0.5, 0.5, 0.2242], ["Si", 0.6667, 0.8333, 0.2242], ["Si", 0.5, 1.0, 0.2242], ["Si", 0.6667, 0.3333, 0.2242], ["Si", 0.8333, 0.6667, 0.2242], ["Si", 0.8333, 0.1667, 0.2242], ["C", 0.1667, 0.6667, 0.2383], ["C", 0.3333, 0.0, 0.2383], ["C", 0.1667, 0.1667, 0.2383], ["C", 0.3333, 0.5, 0.2383], ["C", 0.5, 0.8333, 0.2383], ["C", 0.5, 0.3333, 0.2383], ["C", 0.6667, 0.6667, 0.2383], ["C", 0.8333, 0.0, 0.2383], ["C", 0.6667, 0.1667, 0.2383], ["C", 0.8333, 0.5, 0.2383], ["C", 0.0, 0.8333, 0.2383], ["C", 0.0, 0.3333, 0.2383], ["H", 0.1667, 0.6667, 0.2621], ["H", 0.3333, 0.0, 0.2621], ["H", 0.1667, 0.1667, 0.2621], ["H", 0.3333, 0.5, 0.2621], ["H", 0.5, 0.8333, 0.2621], ["H", 0.5, 0.3333, 0.2621], ["H", 0.6667, 0.6667, 0.2621], ["H", 0.8333, 0.0, 0.2621], ["H", 0.6667, 0.1667, 0.2621], ["H", 0.8333, 0.5, 0.2621], ["H", 0.0, 0.8333, 0.2621], ["H", 0.0, 0.3333, 0.2621], ["O", 0.3188, 0.6682, 0.649], ["Hf", 0.2802, 0.1731, 0.8756], ["O", 0.8196, 0.1741, 0.6437], ["Hf", 0.1645, 0.6901, 0.6786], ["O", 0.4218, 0.5383, 0.7319], ["Ca", 0.3932, 0.0693, 0.6789], ["O", 0.5314, 0.3692, 0.7619], ["O", 0.4701, 0.3564, 0.8605], ["O", 0.8712, 0.1759, 0.9637], ["O", 0.8183, 0.3644, 0.9045], ["O", 0.082, 0.4803, 0.7049], ["O", 0.9302, 0.951, 0.7461], ["Hf", 0.0784, 0.8986, 0.7378], ["O", 0.338, 0.0871, 0.8364], ["O", 0.1884, 0.8425, 0.6487], ["O", 0.6469, 0.4804, 0.913], ["Hf", 0.3425, 0.5812, 0.8651], ["Hf", 0.6475, 0.4451, 0.6746], ["O", 0.3412, 0.841, 0.9111], ["O", 0.5859, 0.0793, 0.7079], ["O", 0.336, 0.6803, 0.9646], ["Hf", 0.9123, 0.5391, 0.7307], ["N", 0.0411, 0.7423, 0.7068], ["O", 0.2081, 0.0762, 0.7154], ["O", 0.2196, 0.1886, 0.7914], ["Hf", 0.024, 0.7709, 0.8763], ["O", 0.7049, 0.2313, 0.854], ["O", 0.5628, 0.6704, 0.8548], ["Ca", 0.8468, 0.0049, 0.862], ["O", 0.3029, 0.4578, 0.8271], ["O", 0.1331, 0.8179, 0.838], ["N", 0.8005, 0.3349, 0.7536], ["O", 0.6503, 0.3121, 0.6441], ["Hf", 0.2551, 0.59, 0.7455], ["Hf", 0.8219, 0.9272, 0.7866], ["Ca", 0.4735, 0.6515, 0.6818], ["O", 0.3444, 0.1658, 0.9633], ["O", 0.1641, 0.3633, 0.9646], ["O", 0.807, 0.6357, 0.6483], ["Hf", 0.4509, 0.3433, 0.9347], ["O", 0.8301, 0.6728, 0.9628], ["Ca", 0.8392, 0.8094, 0.6808], ["Hf", 0.9262, 0.4176, 0.8622], ["O", 0.6548, 0.8324, 0.9623], ["O", 0.1684, 0.9684, 0.8979], ["O", 0.0152, 0.5275, 0.6461], ["O", 0.5079, 0.4957, 0.6495], ["Hf", 0.6235, 0.3333, 0.88], ["O", 0.981, 0.3666, 0.824], ["Hf", 0.0685, 0.1906, 0.9375], ["Hf", 0.1354, 0.9996, 0.8165], ["Hf", 0.628, 0.5859, 0.7505], ["O", 0.3258, 0.7403, 0.7095], ["O", 0.8112, 0.4087, 0.6926], ["Hf", 0.5105, 0.7236, 0.808], ["O", 0.6969, 0.5979, 0.7081], ["O", 0.5064, 0.2949, 0.7036], ["O", 0.3986, 0.618, 0.9086], ["Ca", 0.5336, 0.8913, 0.7405], ["O", 0.1657, 0.3808, 0.7636], ["N", 0.4686, 0.1713, 0.9052], ["N", 0.9037, 0.8541, 0.8191], ["O", 0.667, 0.3428, 0.9626], ["Ca", 0.356, 0.9071, 0.8012], ["N", 0.2604, 0.2774, 0.9124], ["O", 0.0106, 0.0105, 0.9621], ["N", 0.8521, 0.5593, 0.8525], ["O", 0.6318, 0.9341, 0.9021], ["O", 0.1259, 0.3355, 0.6487], ["Ca", 0.7199, 0.1463, 0.9284], ["O", 0.5258, 0.0824, 0.7714], ["Ca", 0.1422, 0.1621, 0.6733], ["O", 0.9247, 0.1449, 0.7884], ["O", 0.128, 0.5055, 0.8785], ["Ca", 0.9441, 0.2385, 0.7416], ["Ca", 0.4906, 0.9678, 0.868], ["O", 0.6565, 0.8607, 0.7028], ["Hf", 0.4891, 0.798, 0.9321], ["N", 0.6653, 0.9338, 0.8155], ["Ca", 0.4483, 0.3358, 0.8103], ["Hf", 0.9489, 0.346, 0.672], ["Hf", 0.5998, 0.2325, 0.7392], ["Ca", 0.3142, 0.2907, 0.7409], ["O", 0.3755, 0.753, 0.8426], ["O", 0.9805, 0.4998, 0.9638], ["O", 0.6108, 0.5846, 0.8039], ["Hf", 0.3115, 0.9856, 0.9322], ["O", 0.5178, 0.0005, 0.6478], ["O", 0.8563, 0.8037, 0.8804], ["O", 0.6417, 0.7726, 0.7661], ["O", 0.3219, 0.1733, 0.6469], ["O", 0.4948, 0.9934, 0.9603], ["Hf", 0.1227, 0.3066, 0.8054], ["Ca", 0.9911, 0.653, 0.799], ["Hf", 0.8312, 0.5145, 0.937], ["O", 0.0758, 0.5938, 0.7593], ["O", 0.156, 0.8974, 0.7791], ["Hf", 0.739, 0.6702, 0.8407], ["O", 0.922, 0.1146, 0.9069], ["N", 0.3713, 0.7261, 0.7774], ["Hf", 0.684, 0.017, 0.6761], ["O", 0.1095, 0.139, 0.8473], ["O", 0.8426, 0.6405, 0.7598], ["O", 0.8942, 0.1616, 0.6953], ["O", 0.003, 0.6542, 0.9118], ["Ca", 0.7401, 0.1882, 0.8022], ["O", 0.1774, 0.8518, 0.9634], ["Ca", 0.8263, 0.8485, 0.9301], ["O", 0.6671, 0.8438, 0.6475], ["O", 0.4875, 0.4914, 0.9649], ["O", 0.9819, 0.9852, 0.6478], ["Ca", 0.1635, 0.5711, 0.9288]]}, "structure_after_r2scan": {"lattice_angstrom": [[9.228, 5.328, 0.0], [-9.228, 5.328, 0.0], [0.0, 0.0, 44.916]], "sites_fractional": [["Si", 0.0017, 0.5056, 0.6088], ["Si", 0.1705, 0.8351, 0.6117], ["Si", 0.9947, 0.9946, 0.6112], ["Si", 0.159, 0.3326, 0.6117], ["Si", 0.3314, 0.6654, 0.6118], ["Si", 0.3305, 0.1673, 0.6107], ["Si", 0.4999, 0.4963, 0.612], ["Si", 0.6654, 0.8323, 0.6102], ["Si", 0.5023, 0.9977, 0.6106], ["Si", 0.6619, 0.326, 0.608], ["Si", 0.8282, 0.6589, 0.6116], ["Si", 0.8295, 0.1665, 0.6071], ["C", 0.1687, 0.6692, 0.5961], ["C", 0.3349, 0.0011, 0.5973], ["C", 0.1616, 0.1656, 0.5974], ["C", 0.3315, 0.4974, 0.5985], ["C", 0.4977, 0.8299, 0.5966], ["C", 0.4973, 0.3322, 0.5959], ["C", 0.6649, 0.6648, 0.5971], ["C", 0.8317, 0.9988, 0.5959], ["C", 0.663, 0.1622, 0.5943], ["C", 0.8312, 0.4969, 0.5961], ["C", 0.9986, 0.8288, 0.598], ["C", 0.998, 0.3357, 0.5957], ["Si", 0.1674, 0.6676, 0.5542], ["Si", 0.3338, 0.0001, 0.5547], ["Si", 0.1656, 0.1667, 0.5548], ["Si", 0.3332, 0.4994, 0.5552], ["Si", 0.4992, 0.8324, 0.5545], ["Si", 0.4991, 0.3333, 0.5542], ["Si", 0.6662, 0.6661, 0.5547], ["Si", 0.8331, 0.9994, 0.554], ["Si", 0.6653, 0.1654, 0.5532], ["Si", 0.8331, 0.4998, 0.5541], ["Si", 0.9998, 0.8322, 0.555], ["Si", 0.0, 0.334, 0.5538], ["C", 0.1667, 0.5, 0.5402], ["C", 0.3333, 0.8333, 0.5402], ["C", 0.1667, 1.0, 0.5402], ["C", 0.3333, 0.3333, 0.5402], ["C", 0.5, 0.6667, 0.5402], ["C", 0.5, 0.1667, 0.5402], ["C", 0.6667, 0.5, 0.5402], ["C", 0.8333, 0.8333, 0.5402], ["C", 0.6667, 1.0, 0.5402], ["C", 0.8333, 0.3333, 0.5402], ["C", 0.0, 0.6667, 0.5402], ["C", 0.0, 0.1667, 0.5402], ["Si", 0.1667, 0.5, 0.498], ["Si", 0.3333, 0.8333, 0.498], ["Si", 0.1667, 1.0, 0.498], ["Si", 0.3333, 0.3333, 0.498], ["Si", 0.5, 0.6667, 0.498], ["Si", 0.5, 0.1667, 0.498], ["Si", 0.6667, 0.5, 0.498], ["Si", 0.8333, 0.8333, 0.498], ["Si", 0.6667, 1.0, 0.498], ["Si", 0.8333, 0.3333, 0.498], ["Si", 0.0, 0.6667, 0.498], ["Si", 0.0, 0.1667, 0.498], ["C", 0.1667, 0.6667, 0.484], ["C", 0.3333, 0.0, 0.484], ["C", 0.1667, 0.1667, 0.484], ["C", 0.3333, 0.5, 0.484], ["C", 0.5, 0.8333, 0.484], ["C", 0.5, 0.3333, 0.484], ["C", 0.6667, 0.6667, 0.484], ["C", 0.8333, 0.0, 0.484], ["C", 0.6667, 0.1667, 0.484], ["C", 0.8333, 0.5, 0.484], ["C", 0.0, 0.8333, 0.484], ["C", 0.0, 0.3333, 0.484], ["Si", 0.1667, 0.6667, 0.4419], ["Si", 0.3333, 0.0, 0.4419], ["Si", 0.1667, 0.1667, 0.4419], ["Si", 0.3333, 0.5, 0.4419], ["Si", 0.5, 0.8333, 0.4419], ["Si", 0.5, 0.3333, 0.4419], ["Si", 0.6667, 0.6667, 0.4419], ["Si", 0.8333, 0.0, 0.4419], ["Si", 0.6667, 0.1667, 0.4419], ["Si", 0.8333, 0.5, 0.4419], ["Si", 0.0, 0.8333, 0.4419], ["Si", 0.0, 0.3333, 0.4419], ["C", 1.0, 0.5, 0.4281], ["C", 0.1667, 0.8333, 0.4281], ["C", 0.0, 0.0, 0.4281], ["C", 0.1667, 0.3333, 0.4281], ["C", 0.3333, 0.6667, 0.4281], ["C", 0.3333, 0.1667, 0.4281], ["C", 0.5, 0.5, 0.4281], ["C", 0.6667, 0.8333, 0.4281], ["C", 0.5, 1.0, 0.4281], ["C", 0.6667, 0.3333, 0.4281], ["C", 0.8333, 0.6667, 0.4281], ["C", 0.8333, 0.1667, 0.4281], ["Si", 1.0, 0.5, 0.3859], ["Si", 0.1667, 0.8333, 0.3859], ["Si", 0.0, 0.0, 0.3859], ["Si", 0.1667, 0.3333, 0.3859], ["Si", 0.3333, 0.6667, 0.3859], ["Si", 0.3333, 0.1667, 0.3859], ["Si", 0.5, 0.5, 0.3859], ["Si", 0.6667, 0.8333, 0.3859], ["Si", 0.5, 1.0, 0.3859], ["Si", 0.6667, 0.3333, 0.3859], ["Si", 0.8333, 0.6667, 0.3859], ["Si", 0.8333, 0.1667, 0.3859], ["C", 0.1667, 0.6667, 0.3719], ["C", 0.3333, 0.0, 0.3719], ["C", 0.1667, 0.1667, 0.3719], ["C", 0.3333, 0.5, 0.3719], ["C", 0.5, 0.8333, 0.3719], ["C", 0.5, 0.3333, 0.3719], ["C", 0.6667, 0.6667, 0.3719], ["C", 0.8333, 0.0, 0.3719], ["C", 0.6667, 0.1667, 0.3719], ["C", 0.8333, 0.5, 0.3719], ["C", 0.0, 0.8333, 0.3719], ["C", 0.0, 0.3333, 0.3719], ["H", 0.1667, 0.6667, 0.348], ["H", 0.3333, 0.0, 0.348], ["H", 0.1667, 0.1667, 0.348], ["H", 0.3333, 0.5, 0.348], ["H", 0.5, 0.8333, 0.348], ["H", 0.5, 0.3333, 0.348], ["H", 0.6667, 0.6667, 0.348], ["H", 0.8333, 0.0, 0.348], ["H", 0.6667, 0.1667, 0.348], ["H", 0.8333, 0.5, 0.348], ["H", 0.0, 0.8333, 0.348], ["H", 0.0, 0.3333, 0.348], ["Si", 0.9982, 0.4995, 0.0007], ["Si", 0.1686, 0.8346, 0.9995], ["Si", 0.0028, 0.0004, 0.9992], ["Si", 0.1691, 0.3426, 0.0002], ["Si", 0.3343, 0.669, 0.0006], ["Si", 0.3365, 0.1663, 0.0004], ["Si", 0.4994, 0.5002, 0.0006], ["Si", 0.6661, 0.833, 0.9995], ["Si", 0.5019, 0.9991, 0.9981], ["Si", 0.6672, 0.3338, 0.9995], ["Si", 0.8335, 0.6684, 0.9996], ["Si", 0.8434, 0.1688, 0.9991], ["C", 0.1661, 0.6671, 0.0137], ["C", 0.3364, 0.0003, 0.0136], ["C", 0.1689, 0.1702, 0.0125], ["C", 0.3355, 0.5034, 0.0146], ["C", 0.5019, 0.8355, 0.0138], ["C", 0.5011, 0.3332, 0.0141], ["C", 0.6672, 0.6676, 0.0135], ["C", 0.8353, 0.9985, 0.0133], ["C", 0.6705, 0.1667, 0.0117], ["C", 0.8322, 0.5011, 0.0139], ["C", 0.0015, 0.8343, 0.0132], ["C", 0.0018, 0.3361, 0.0148], ["Si", 0.1663, 0.6667, 0.0559], ["Si", 0.3342, 0.9999, 0.0558], ["Si", 0.1669, 0.1673, 0.0556], ["Si", 0.3334, 0.5005, 0.0563], ["Si", 0.5005, 0.8341, 0.0559], ["Si", 0.5003, 0.3331, 0.0561], ["Si", 0.6668, 0.6669, 0.0558], ["Si", 0.8335, 0.9994, 0.0556], ["Si", 0.6672, 0.1663, 0.0552], ["Si", 0.8328, 0.5001, 0.056], ["Si", 0.0, 0.8334, 0.0557], ["Si", 0.0002, 0.3338, 0.0563], ["C", 0.1667, 0.5, 0.07], ["C", 0.3333, 0.8333, 0.07], ["C", 0.1667, 1.0, 0.07], ["C", 0.3333, 0.3333, 0.07], ["C", 0.5, 0.6667, 0.07], ["C", 0.5, 0.1667, 0.07], ["C", 0.6667, 0.5, 0.07], ["C", 0.8333, 0.8333, 0.07], ["C", 0.6667, 1.0, 0.07], ["C", 0.8333, 0.3333, 0.07], ["C", 0.0, 0.6667, 0.07], ["C", 0.0, 0.1667, 0.07], ["Si", 0.1667, 0.5, 0.1121], ["Si", 0.3333, 0.8333, 0.1121], ["Si", 0.1667, 1.0, 0.1121], ["Si", 0.3333, 0.3333, 0.1121], ["Si", 0.5, 0.6667, 0.1121], ["Si", 0.5, 0.1667, 0.1121], ["Si", 0.6667, 0.5, 0.1121], ["Si", 0.8333, 0.8333, 0.1121], ["Si", 0.6667, 1.0, 0.1121], ["Si", 0.8333, 0.3333, 0.1121], ["Si", 0.0, 0.6667, 0.1121], ["Si", 0.0, 0.1667, 0.1121], ["C", 0.1667, 0.6667, 0.1262], ["C", 0.3333, 0.0, 0.1262], ["C", 0.1667, 0.1667, 0.1262], ["C", 0.3333, 0.5, 0.1262], ["C", 0.5, 0.8333, 0.1262], ["C", 0.5, 0.3333, 0.1262], ["C", 0.6667, 0.6667, 0.1262], ["C", 0.8333, 0.0, 0.1262], ["C", 0.6667, 0.1667, 0.1262], ["C", 0.8333, 0.5, 0.1262], ["C", 0.0, 0.8333, 0.1262], ["C", 0.0, 0.3333, 0.1262], ["Si", 0.1667, 0.6667, 0.1682], ["Si", 0.3333, 0.0, 0.1682], ["Si", 0.1667, 0.1667, 0.1682], ["Si", 0.3333, 0.5, 0.1682], ["Si", 0.5, 0.8333, 0.1682], ["Si", 0.5, 0.3333, 0.1682], ["Si", 0.6667, 0.6667, 0.1682], ["Si", 0.8333, 0.0, 0.1682], ["Si", 0.6667, 0.1667, 0.1682], ["Si", 0.8333, 0.5, 0.1682], ["Si", 0.0, 0.8333, 0.1682], ["Si", 0.0, 0.3333, 0.1682], ["C", 1.0, 0.5, 0.1821], ["C", 0.1667, 0.8333, 0.1821], ["C", 0.0, 0.0, 0.1821], ["C", 0.1667, 0.3333, 0.1821], ["C", 0.3333, 0.6667, 0.1821], ["C", 0.3333, 0.1667, 0.1821], ["C", 0.5, 0.5, 0.1821], ["C", 0.6667, 0.8333, 0.1821], ["C", 0.5, 1.0, 0.1821], ["C", 0.6667, 0.3333, 0.1821], ["C", 0.8333, 0.6667, 0.1821], ["C", 0.8333, 0.1667, 0.1821], ["Si", 1.0, 0.5, 0.2242], ["Si", 0.1667, 0.8333, 0.2242], ["Si", 0.0, 0.0, 0.2242], ["Si", 0.1667, 0.3333, 0.2242], ["Si", 0.3333, 0.6667, 0.2242], ["Si", 0.3333, 0.1667, 0.2242], ["Si", 0.5, 0.5, 0.2242], ["Si", 0.6667, 0.8333, 0.2242], ["Si", 0.5, 1.0, 0.2242], ["Si", 0.6667, 0.3333, 0.2242], ["Si", 0.8333, 0.6667, 0.2242], ["Si", 0.8333, 0.1667, 0.2242], ["C", 0.1667, 0.6667, 0.2383], ["C", 0.3333, 0.0, 0.2383], ["C", 0.1667, 0.1667, 0.2383], ["C", 0.3333, 0.5, 0.2383], ["C", 0.5, 0.8333, 0.2383], ["C", 0.5, 0.3333, 0.2383], ["C", 0.6667, 0.6667, 0.2383], ["C", 0.8333, 0.0, 0.2383], ["C", 0.6667, 0.1667, 0.2383], ["C", 0.8333, 0.5, 0.2383], ["C", 0.0, 0.8333, 0.2383], ["C", 0.0, 0.3333, 0.2383], ["H", 0.1667, 0.6667, 0.2621], ["H", 0.3333, 0.0, 0.2621], ["H", 0.1667, 0.1667, 0.2621], ["H", 0.3333, 0.5, 0.2621], ["H", 0.5, 0.8333, 0.2621], ["H", 0.5, 0.3333, 0.2621], ["H", 0.6667, 0.6667, 0.2621], ["H", 0.8333, 0.0, 0.2621], ["H", 0.6667, 0.1667, 0.2621], ["H", 0.8333, 0.5, 0.2621], ["H", 0.0, 0.8333, 0.2621], ["H", 0.0, 0.3333, 0.2621], ["O", 0.3237, 0.6645, 0.6485], ["Hf", 0.2914, 0.165, 0.8758], ["O", 0.8211, 0.1739, 0.6436], ["Hf", 0.1722, 0.6842, 0.6779], ["O", 0.426, 0.5253, 0.7322], ["Ca", 0.3984, 0.0676, 0.6784], ["O", 0.5449, 0.3621, 0.7617], ["O", 0.4808, 0.3458, 0.8596], ["O", 0.8751, 0.1714, 0.9636], ["O", 0.8258, 0.3575, 0.9055], ["O", 0.0886, 0.4746, 0.705], ["O", 0.9372, 0.9466, 0.7462], ["Hf", 0.0833, 0.8892, 0.7377], ["O", 0.3477, 0.0745, 0.8365], ["O", 0.1901, 0.8363, 0.6485], ["O", 0.6545, 0.4758, 0.9124], ["Hf", 0.3508, 0.5717, 0.8653], ["Hf", 0.6529, 0.4425, 0.6744], ["O", 0.3493, 0.8374, 0.911], ["O", 0.5891, 0.0707, 0.7073], ["O", 0.3373, 0.6766, 0.9645], ["Hf", 0.9262, 0.5265, 0.7312], ["N", 0.0476, 0.7335, 0.7069], ["O", 0.2124, 0.0656, 0.7151], ["O", 0.2308, 0.1795, 0.7915], ["Hf", 0.0327, 0.7625, 0.8768], ["O", 0.7134, 0.2191, 0.8551], ["O", 0.5699, 0.6602, 0.8557], ["Ca", 0.8551, 0.998, 0.8619], ["O", 0.3147, 0.452, 0.8264], ["O", 0.14, 0.8069, 0.8383], ["N", 0.8113, 0.3181, 0.7533], ["O", 0.6512, 0.3096, 0.6439], ["Hf", 0.2617, 0.5776, 0.7452], ["Hf", 0.8273, 0.9136, 0.787], ["Ca", 0.4816, 0.6472, 0.6814], ["O", 0.3474, 0.1624, 0.9632], ["O", 0.1671, 0.3602, 0.9637], ["O", 0.8099, 0.6328, 0.6479], ["Hf", 0.4601, 0.3413, 0.935], ["O", 0.8327, 0.6687, 0.9626], ["Ca", 0.8448, 0.807, 0.6803], ["Hf", 0.9345, 0.4061, 0.8629], ["O", 0.6583, 0.829, 0.9625], ["O", 0.176, 0.9601, 0.8976], ["O", 0.0175, 0.5212, 0.6462], ["O", 0.511, 0.4914, 0.6491], ["Hf", 0.6337, 0.3262, 0.8803], ["O", 0.9878, 0.3505, 0.8251], ["Hf", 0.076, 0.1858, 0.9372], ["Hf", 0.1445, 0.989, 0.8169], ["Hf", 0.6352, 0.5772, 0.7495], ["O", 0.3328, 0.7285, 0.7096], ["O", 0.8164, 0.4044, 0.6927], ["Hf", 0.5149, 0.7089, 0.8079], ["O", 0.6943, 0.598, 0.7067], ["O", 0.5134, 0.2896, 0.7037], ["O", 0.4043, 0.6102, 0.9091], ["Ca", 0.5398, 0.8811, 0.7399], ["O", 0.1692, 0.3659, 0.7632], ["N", 0.4744, 0.165, 0.9051], ["N", 0.9108, 0.8407, 0.8192], ["O", 0.666, 0.3404, 0.9624], ["Ca", 0.3632, 0.894, 0.8009], ["N", 0.2688, 0.2696, 0.9121], ["O", 0.0112, 0.0041, 0.9617], ["N", 0.8581, 0.5462, 0.8526], ["O", 0.64, 0.9236, 0.9025], ["O", 0.1293, 0.3308, 0.6484], ["Ca", 0.7252, 0.1376, 0.9284], ["O", 0.5329, 0.0725, 0.7708], ["Ca", 0.144, 0.1568, 0.6733], ["O", 0.9346, 0.1306, 0.7898], ["O", 0.1367, 0.4993, 0.8786], ["Ca", 0.9499, 0.2095, 0.7415], ["Ca", 0.498, 0.9585, 0.8681], ["O", 0.6641, 0.8573, 0.7024], ["Hf", 0.4919, 0.79, 0.9322], ["N", 0.6704, 0.9216, 0.8149], ["Ca", 0.4605, 0.3244, 0.8099], ["Hf", 0.9551, 0.3404, 0.6722], ["Hf", 0.6098, 0.2233, 0.7389], ["Ca", 0.3253, 0.2795, 0.7409], ["O", 0.3835, 0.7426, 0.8426], ["O", 0.9838, 0.4952, 0.9641], ["O", 0.6216, 0.5761, 0.8044], ["Hf", 0.3176, 0.9803, 0.9327], ["O", 0.5214, 0.9978, 0.6473], ["O", 0.8661, 0.797, 0.8807], ["O", 0.6492, 0.7614, 0.7657], ["O", 0.3229, 0.1695, 0.6467], ["O", 0.4979, 0.9903, 0.9604], ["Hf", 0.1328, 0.2968, 0.8052], ["Ca", 0.9949, 0.6437, 0.7991], ["Hf", 0.8369, 0.5098, 0.9373], ["O", 0.0848, 0.5823, 0.7607], ["O", 0.1627, 0.8881, 0.7789], ["Hf", 0.7459, 0.6593, 0.8417], ["O", 0.9325, 0.1177, 0.9063], ["N", 0.3798, 0.7142, 0.7771], ["Hf", 0.6884, 0.0117, 0.6752], ["O", 0.1192, 0.1281, 0.8474], ["O", 0.8501, 0.6296, 0.7583], ["O", 0.9029, 0.1532, 0.6942], ["O", 0.0103, 0.6454, 0.9121], ["Ca", 0.7509, 0.1782, 0.8025], ["O", 0.179, 0.847, 0.9633], ["Ca", 0.8271, 0.841, 0.93], ["O", 0.6687, 0.84, 0.6469], ["O", 0.4904, 0.4892, 0.9645], ["O", 0.9833, 0.9835, 0.6474], ["Ca", 0.167, 0.5588, 0.9294]]}, "definitions": "The barrier for holes is the channel's valence edge less the insulator's, and that for electrons is the insulator's conduction edge less the channel's. By our own rule, the glass's valence edge passes over one filled level for every 20 anions, which in oxides usually puts it 0.2 to 0.7 eV under the highest, and with nitrogen can put it further. Its conduction edge passes over up to as many empty levels that are spread over fewer than ten atoms.", "run_times": ["r²SCAN and HSE06 on the channel's crystal (8 atoms): 8 s on 16 vCPUs (Intel Xeon).", "melt, quench and vibrations of the glass with PET-MAD, 6 runs (101 atoms): 1,464 to 1,918 s each on 4 vCPUs (AMD EPYC).", "r²SCAN relaxation of the glass in the DFT code, 6 runs (101 atoms): 268 to 666 s each on 16 vCPUs (Intel Xeon).", "levels of the glass in the DFT code, once with HSE06 and twice with dielectric-dependent PBE0, 6 runs (101 atoms): 669 to 1,122 s each on 16 vCPUs (Intel Xeon).", "melt and quench of the insulator on the channel with PET-MAD, 10 runs (280 atoms): 559 to 4,342 s each on 16 vCPUs (AMD EPYC, Intel Xeon).", "r²SCAN relaxation of the stack in the DFT code, 10 runs (376 atoms): 267 to 807 s each on 16 vCPUs (Intel Xeon)."]}